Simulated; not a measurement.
{"formula": "SiB3", "space_group": "Imma", "property": "relaxed structure and formation energy", "method": {"name": "r²SCAN", "program": "dft", "known_error": "On alloys and other crystals with few anions or none in our tests, it missed measured formation enthalpies by 0.05 eV per atom and volumes by 1.5% on average."}, "notes": ["A learned potential took the relaxation's first steps, and DFT finished it. No distortion of lower symmetry was looked for, except any that an order of spins or orbitals brings, so the crystal may be unstable against one.", "The hull is built from a list of measured and predicted phases of these elements, in the same method. Most of those were relaxed by a learned potential and then loosely by DFT, which in a few left the potential's cell as it was.", "A label such as Si1 counts that element's sites, in the structure's order.", "Our list of phases has no other structure of this formula, so none was compared.", "The gap in r²SCAN is typically 20 to 30% too narrow, by our tests."], "values": {"formation_energy_eV_per_atom": -0.043, "energy_above_hull_meV_per_atom": 0, "cohesive_energy_eV_per_atom": 5.85, "band_gap_eV": 1.54, "gap_is_direct": false, "least_direct_gap_eV": 1.58, "density_g_per_cm3": 2.47, "volume_Å3_per_atom": 10.18, "magnetic_order": "none", "dimensions_of_bonding": 3, "is_polar": false, "nearest_neighbours_Å": {"B–B": 1.72, "Si–B": 1.98}, "neighbours": {"Si1": "2 B at 1.98 and 2.01 Å (117° apart) and 3 Si (1 at 2.40 and 2 at 2.58 Å)", "Si2": "2 B at 2.03 Å (116° apart) and 3 Si (1 at 2.33 and 2 at 2.58 Å)", "B1": "5 B (4 at 1.77 and 1 at 1.80 Å) and 1 Si at 2.01 Å", "B2": "5 B (2 at 1.75, 2 at 1.78 and 1 at 1.80 Å) and 1 Si at 1.98 Å", "B3": "5 B at 1.75 to 1.85 Å and 1 Si at 2.03 Å", "B4": "6 B at 1.72 to 1.93 Å"}, "lowest_mixture_of_other_formulas": [{"formula": "B", "share_of_atoms": 0.75}, {"formula": "Si", "share_of_atoms": 0.25}], "energy_above_that_mixture_meV_per_atom": -43}, "measured": ["Measured: band gap 2.0 eV (diffuse reflectance).", "Measured: density 2.52 g/cm³ (orthorhombic)."], "structure": {"cell": {"a": 8.364, "b": 12.555, "c": 6.205}, "sites": [["Si", "8h", 0, 0.1546, 0.0025], ["Si", "8i", 0.2315, 0.25, 0.5637], ["B", "8h", 0, 0.0691, 0.7287], ["B", "8h", 0, 0.0744, 0.2764], ["B", "16j", 0.1107, 0.1126, 0.5027], ["B", "16j", 0.1749, 0.0016, 0.3447]], "relaxed_in": "r²SCAN", "before_relaxation": {"source": "a calculated one from the Materials Project", "space_group": "Imma", "cell": {"a": 8.361, "b": 12.55, "c": 6.206}, "sites": [["Si", "8h", 0, 0.1546, 0.0025], ["Si", "8i", 0.2316, 0.25, 0.5639], ["B", "8h", 0, 0.0693, 0.7287], ["B", "8h", 0, 0.0745, 0.2762], ["B", "16j", 0.1108, 0.1127, 0.5026], ["B", "16j", 0.175, 0.0016, 0.3448]]}}, "notes_on_the_results": {"notes": ["The formation energy is relative to diamond Si and α-rhombohedral B.", "The relaxed crystal is itself among the listed phases, one from the Materials Project, and the Materials Project or the COD lists a sample in its space group.", "No moments survive from a start with parallel spins.", "The band gap is indirect, from Γ to a point near k = (0, 0.44, 0). At their nearest, the two edges' k-points lie 0.22 Å⁻¹ apart. The least direct gap lies at a point near k = (0, 0.44, 0). Here k is in the reciprocal axes of the conventional cell."]}, "run_times": {"relaxation_and_ground_state": ["The learned potential PET-MAD, first guess at the structure, which DFT may not use (32 atoms): 9 s on 4 vCPUs (AMD EPYC).", "r²SCAN single point, 2 runs (32 atoms): 18 s (135 k-points) and 54 s (32 k-points, spin-polarised) on 4 vCPUs (Intel Xeon).", "r²SCAN relaxation (32 atoms, 32 k-points, 6 steps): 12 s on 16 vCPUs (AMD EPYC).", "r²SCAN single point with band energies, 2 runs (32 atoms, 32 k-points): 11 s (bands at 56 k-points) and 14 s (bands at 13 k-points) on 4 vCPUs.", "Together these used 10 vCPU-minutes."]}}